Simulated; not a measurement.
{"formula": "Ba0.233Sr0.767S3", "space_group": "P-42_1m", "property": "random alloy", "of": {"alloy": "Ba1-xSrxS3", "x": 0.767}, "method": {"name": "r²SCAN+rVV10 on a special quasirandom cell of 120 atoms, at 0 K and without the entropy of mixing; the gap is HSE06's without spin–orbit coupling, self-consistent on one k-point, plus what a dense mesh adds in the end members, and with degenerate band edges averaged", "program": "The DFT code, and icet 4.0 for the arrangement", "known_error": "In our tests on 150 semiconductors to which it gave 1 to 4 eV, HSE06 missed the measured gap by 0.3 eV on average, and was up to about 1 eV too narrow in ionic ones; in 15 alloys, mostly of tetrahedral semiconductors, its bowing was 0.2 eV off on average."}, "notes": ["A point with no name holds a band edge of an end member, and in the alloy may lie on a valley's slope.", "The formation energy is relative to bcc Ba, fcc Sr (ferromagnetic in r²SCAN+rVV10, unlike the real metal; the moments lower that metal by about 8 meV per Sr atom) and orthorhombic S₈.", "Coordinates of k are in the reciprocal axes of the conventional cell."], "caution": "Some of these results are doubtful; see the notes after them.", "values": {"band_gap_eV": 2.55, "band_gap_with_spin_orbit_eV": 2.54, "gap_type": null, "valence_top_at": "Γ", "conduction_bottom_at": "Γ", "gaps_to_the_conduction_edge_at_other_points_eV": {"near k = (0, 0, 0.13)": 2.58}, "bowing_at_this_x_eV": 0.01, "end_members_gaps_in_this_structure_eV": {"BaS3": 2.47, "SrS3": 2.57}, "mixing_energy_meV_per_atom": 3.1, "interaction_parameter_eV_per_shared_site": 0.069, "formation_energy_eV_per_atom": -1.251, "density_g_per_cm3": 3.58, "volume_Å3_per_atom": 22.68, "volume_above_vegards_law_percent": 0.2}, "structure": {"cell": {"a": 6.752, "c": 3.981}, "sites": [[{"Ba": 0.233, "Sr": 0.767}, "2a", 0, 0, 0], ["S", "2c", 0, 0.5, 0.1954], ["S", "4e", 0.1839, 0.6839, 0.4758]], "relaxed_in": "r²SCAN+rVV10", "starting_structure": "one between the relaxed BaS3 and SrS3, both begun in the structure of BaS3, which is a calculated one from the Materials Project"}, "ground_state": {"method": "r²SCAN+rVV10", "program": "dft", "energy_above_hull_meV_per_atom": 12}, "notes_on_the_results": {"notes": ["The direct and indirect gaps are too close to tell which is the smaller.", "Among measured and predicted phases the hull is of SrS (Fm-3m), S and BaS3 (P-42_1m), and lies 9 meV per atom below the end members in this structure, from which the mixing energy is taken.", "The structure is the supercell's average, in BaS3's symmetry, and the atoms lie up to 0.14 Å from its sites. A learned potential took the relaxation's first steps, and DFT finished it."]}, "run_times": {"this_property": ["r²SCAN+rVV10 single point, 2 runs (8 atoms): 10 s (48 k-points, spin-polarised) and 13 s (192 k-points) on 4 vCPUs (Intel Xeon).", "r²SCAN+rVV10 relaxation (8 atoms, 48 k-points, 8 steps): 13 s on 4 vCPUs (Intel Xeon).", "r²SCAN+rVV10 single point with band energies, 3 runs (8 atoms, 48 k-points): from 8 s (bands at 8 k-points) to 19 s (bands at 54 k-points) on 4 vCPUs (Intel Xeon), summing to 36 s.", "The learned potential PET-MAD, first guess at the structure, which DFT may not use (8 atoms): 18 s on 4 vCPUs (AMD EPYC).", "r²SCAN+rVV10 single point, 4 runs (8 atoms): from 8 s (216 k-points) to 14 s (120 k-points) on 4 vCPUs (AMD EPYC), summing to 45 s.", "r²SCAN+rVV10 relaxation (8 atoms, 48 k-points, 6 steps): 11 s on 4 vCPUs (AMD EPYC).", "r²SCAN+rVV10 relaxation (120 atoms, 2×2×2 k-mesh, 6 steps): 1.9 min on 16 vCPUs (AMD EPYC).", "r²SCAN+rVV10 single point with band energies, 4 runs (8 atoms): from 5 s (48 k-points, bands at 8 k-points) to 14 s (48 k-points, bands at 60 k-points) on 4 vCPUs (AMD EPYC), summing to 33 s.", "r²SCAN+rVV10 single point with band energies (120 atoms, 1 k-point, bands at 2 k-points): 25 s on 16 vCPUs (AMD EPYC).", "The learned potential PET-MAD, relaxations of the shaken end members, with the choice of their supercell (120 atoms): 61 s on 4 vCPUs (AMD EPYC).", "HSE06 single point with band energies, 4 runs (8 atoms, bands at 3 k-points): from 9 s (54 k-points) to 17 s (15 k-points) on 16 vCPUs (AMD EPYC), summing to 58 s.", "icet and the learned potential PET-MAD, search for a special quasirandom structure, and its relaxation to start DFT from (120 atoms): 52 s on 4 vCPUs (AMD EPYC).", "r²SCAN+rVV10+SOC single point with band energies, 2 runs (8 atoms, 15 k-points, bands at 3 k-points): 13 to 14 s each on 4 vCPUs (AMD EPYC).", "HSE06 single point with unfolded bands (120 atoms, 1 k-point, bands at 2 k-points): 14 min on 32 vCPUs (AMD EPYC).", "Together these used 8.8 vCPU-hours.", "Its runs, timed or not, include those on its pure end members."]}}